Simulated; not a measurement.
{"defect": "interstitial N", "stack": "monoclinic HfO₂(001) between TaC(001) electrodes", "series": ["Interstitial N, in a stack of monoclinic HfO₂(001) between TaC(001) electrodes, by its depth", "Interstitials at interface 1, in a stack of monoclinic HfO₂(001) between TaC(001) electrodes, by the element", "Interstitial N at the interface, for monoclinic HfO₂ between electrodes, by the electrode"], "model": "The clean cell has 310 atoms and an area of 132 Å², with sides of 11.5 and 11.6 Å. It repeats the electrode and the oxide with no vacuum, so it's a shorted capacitor with two interfaces, whose outer planes of metal are 19.3 Å apart. The electrode is 5 atomic planes of rock-salt TaC(001). It's strained by +1.8% and +0.5% in the plane, to fit the oxide, which has r²SCAN's lattice. The oxide has its exact formula, with no further oxygen for the electrode. From interface 1 to 2, its planes of 10 cations have 13, 17, 20, 20, 20, 18 and 12 O atoms before, between and after them. The electrode has drawn O outwards, so that the oxide's outer layers are rebuilt and have O vacancies of their own. The learned potential PET-MAD annealed its faces from 2200 K, with springs that kept the electrode whole and the layers from mixing. r²SCAN took the lowest of 2 such stacks, tried 14 local disturbances on it (none of the last round lowered it by over 0.06 eV), and relaxed its atoms and period. It is one model, and a real interface has many structures. ", "method": "Plane-wave PAW DFT, with waves that fade out about a cutoff of 510 eV and end at 561, a shifted 2×2×1 k-mesh and 0.2 eV of Gaussian smearing, extrapolated to none. The meta-GGA r²SCAN relaxed all the atoms. The screened hybrid HSE06, the meta-GGA LAK and the GGA PBEsol are single points on its structures. Each functional's last run had a search for lower electronic states, and a free spin unless a note says otherwise. A hybrid gives the oxide the widest gap of these, and is the least suited to the metal. The learned potential PET-MAD tried it in 14 voids of this region, and relaxed 30 more starts around the best. r²SCAN relaxed 5 of the resulting forms. Before r²SCAN's lowest form was chosen, another learned potential relaxed 64 distortions of the best so far, and r²SCAN relaxed 3 of the new forms that it gave. The lattice is the clean stack's. Every formation energy includes r²SCAN's step to a 4×4×1 mesh, which is +0.01 eV. The oxide's band edges are its bulk's in the same functional, lined up by the potential at its inner atoms. The cell is neutral, so any charge on the defect comes from the electrodes, whose Fermi level sets it. Every value is for this cell's 7.5 × 10¹³ defects per cm², with no correction to a lone defect. Inside the oxide that density favours smaller charges, lowers a positive defect's levels and raises a negative one's. No value has vibrations or temperature.", "known_errors": "Against 10 measured barriers for electrons, in stacks with stoichiometric interfaces, HSE06 was 1.34 eV off on average (42% of their size), mostly too low. That failed our check, as it did no better between like cases than predicting no change. Against 8 measured barriers for electrons, in stacks with oxidised interfaces, HSE06 was 0.80 eV off on average (25% of their size), mostly too low. That failed our check, as it did no better between like cases than predicting no change. A defect's shift of the barrier had the measured sign in 9 of 9 cases in HSE06, as a median over sites, though 7 of those medians were under 0.1 eV. No formation energy or size of a shift was checked. Where this model's barriers differ from a real gate's, a defect inside the oxide can take another charge there, and its energy differs by about its charge times that. In r²SCAN, doubling the cell's area (at one k-point) lowered the formation energies of charged defects inside the oxide by 0.07 to 0.21 eV in HfO₂ (four cases, averaging 3.5% of their mean size) and by 0.4 to 0.5 eV in SiO₂ (three, 23%). It moved two in amorphous Al₂O₃ by −0.1 and +0.7 eV, the second of which had rebuilt the small cell's glass, and two at an interface by up to 0.06 eV. A harder search, from other random starts, agreed within 0.02 eV in 22 of 23 sampled cases, and lowered one O vacancy in a glass by 1.4 eV (23%). Both used only PET-MAD. Further starts from another learned potential lowered 5 of 50 cases by over 0.1 eV, by a median of 0.4 eV (19%) and up to 4.8, and the method says whether this case had those. No search annealed, so a lower form can still be missed, above all in a glass.", "notes": ["The barrier's shift is this form's, and not the defect's in general. In r²SCAN another form, in which no atom has left its site, is 1.60 eV higher, and at this cell's density shifts it by +0.08 eV instead of +0.41."], "conventions": "A formation energy exchanges atoms with N₂ molecules. Edges and peaks count from the Fermi level, and the near atoms' places from the defect, with z rising through the oxide from interface 1 to 2. The barrier runs from the Fermi level to the oxide's conduction edge. The bands' shift fades towards a far electrode because the two are shorted. The barrier's shift follows that of the bands back to the nearer interface, and a positive one raises the electrode's effective work function. A peak is one in the density of Kohn–Sham states on the oxide's atoms near the defect, between −5 and +2.8 eV, and isn't a charge transition level. An orbital of both spins that lay wholly on those atoms would count as two states.", "formation_energy_eV": {"HSE06": -1.82, "LAK": -2.25, "r²SCAN": -2.17, "PBEsol": -1.71}, "shift_of_that_barrier_eV": {"LAK": 0.42, "r²SCAN": 0.41, "PBEsol": 0.36}, "agreement_of_the_functionals": {"formation_energy": "the same sign in all, with a spread of 0.54 eV, or 27% of its mean size", "shift_of_the_barrier": "the same sign in all, with a spread of 0.09 eV, or 22% of its mean size"}, "relaxed_structure": {"r²SCAN": {"bonds_angstrom": {"N311": {"Ta116": 1.97, "Hf148": 2.02, "Hf142": 2.04}}, "new_bonds_between_host_atoms_angstrom": {"O157–Hf172": 2.18, "O157–Hf178": 2.18}, "broken_bonds_angstrom": {"C111–Hf142": 3.32, "Ta116–O157": 4.42, "O137–Hf148": 3.23}, "largest_move_of_a_host_atom_angstrom": {"within 5 Å": 2.04, "beyond": 0.21}, "near_atoms_angstrom": {"N311": [0.0, 0.0, 0.0], "Ta116": [0.12, -0.06, -1.97], "Hf148": [-0.64, 1.76, 0.77], "Hf142": [-0.64, -1.61, 1.08], "O157": [0.2, 2.39], "O132": [1.13, 2.69, 0.01], "O138": [-2.6, 1.5, 0.04], "C106": [-0.39, 2.2, -2.03], "C111": [0.51, -2.25, -1.96], "C112": [-2.13, -0.44, -2.13], "C122": [2.29, 0.44, -2.0], "O133": [-2.06, -2.44, 0.01], "O151": [2.61, 1.16, 1.86], "O136": [2.85, -1.91, 0.1], "Ta117": [-2.46, 1.66, -2.06], "O166": [1.99, -1.02, 2.86], "O162": [0.53, 2.54, 2.58]}}}, "other_minima_without_the_electronic_search": {"r²SCAN": [{"eV_higher": 0.34, "bonded_to": "two Hf and one Ta"}, {"eV_higher": 1.41, "bonded_to": "two Hf, one C and one Ta"}, {"eV_higher": 1.48, "bonded_to": "two Hf, two Ta and one C"}, {"eV_higher": 1.6, "bonded_to": "two Ta, one C and one Hf"}]}, "electrons": {"HSE06": {"those_edges_as_the_layer_of_defects_shifts_them_eV": {"valence": -4.53, "conduction": 1.15}, "peaks_that_it_adds_in_that_gap": [{"eV": -4.07, "state": "filled", "states_on_the_near_atoms": 1.6, "mostly_on": ["N311", "O157"]}], "bader_electrons_gained_by_the_electrode": -1.29, "bader_charges": {"N311": -1.66, "Ta116": 2.24, "Hf148": 2.67, "Hf142": 2.66}, "their_changes_from_the_clean_stack": {"Ta116": 0.23, "Hf148": 0.01, "Hf142": 0.08}, "spin_on_the_near_atoms_muB": 0.0, "shift_of_the_oxide's_bands_eV_by_distance_from_that_interface": {"5 Å": 0.3, "7 Å": 0.3, "10 Å": 0.25, "13 Å": 0.17, "15 Å": 0.1}}, "LAK": {"those_edges_as_the_layer_of_defects_shifts_them_eV": {"valence": -3.91, "conduction": 0.9}, "peaks_that_it_adds_in_that_gap": [{"eV": -3.58, "state": "filled", "states_on_the_near_atoms": 1.5, "mostly_on": ["N311", "O157"]}], "bader_electrons_gained_by_the_electrode": -1.32, "bader_charges": {"N311": -1.68, "Ta116": 2.37, "Hf148": 2.67, "Hf142": 2.66}, "their_changes_from_the_clean_stack": {"Ta116": 0.23, "Hf148": 0.01, "Hf142": 0.07}, "spin_on_the_near_atoms_muB": 0.0, "shift_of_the_oxide's_bands_eV_by_distance_from_that_interface": {"5 Å": 0.28, "7 Å": 0.29, "10 Å": 0.23, "13 Å": 0.16, "15 Å": 0.1}}, "r²SCAN": {"those_edges_as_the_layer_of_defects_shifts_them_eV": {"valence": -3.74, "conduction": 0.84}, "peaks_that_it_adds_in_that_gap": [{"eV": -3.41, "state": "filled", "states_on_the_near_atoms": 1.5, "mostly_on": ["N311", "O157"]}], "bader_electrons_gained_by_the_electrode": -1.25, "bader_charges": {"N311": -1.63, "Ta116": 2.21, "Hf148": 2.62, "Hf142": 2.61}, "their_changes_from_the_clean_stack": {"Ta116": 0.23, "Hf148": 0.01, "Hf142": 0.07}, "spin_on_the_near_atoms_muB": 0.0, "shift_of_the_oxide's_bands_eV_by_distance_from_that_interface": {"5 Å": 0.27, "7 Å": 0.28, "10 Å": 0.23, "13 Å": 0.15, "15 Å": 0.09}}, "PBEsol": {"those_edges_as_the_layer_of_defects_shifts_them_eV": {"valence": -3.3, "conduction": 0.68}, "peaks_that_it_adds_in_that_gap": [{"eV": -3.1, "state": "filled", "states_on_the_near_atoms": 1.5, "mostly_on": ["N311", "O157"]}], "bader_electrons_gained_by_the_electrode": -1.16, "bader_charges": {"N311": -1.54, "Ta116": 2.05, "Hf148": 2.51, "Hf142": 2.5}, "their_changes_from_the_clean_stack": {"Ta116": 0.21, "Hf148": 0.02, "Hf142": 0.08}, "spin_on_the_near_atoms_muB": 0.0, "shift_of_the_oxide's_bands_eV_by_distance_from_that_interface": {"5 Å": 0.23, "7 Å": 0.25, "10 Å": 0.2, "13 Å": 0.14, "15 Å": 0.08}}}, "run_times": ["survey of an interstitial's places with the learned potential PET-MAD (311 atoms): 173 s on 16 vCPUs (AMD EPYC).", "search of the defect's forms with the learned potential PET-MAD (311 atoms): 477 s on 16 vCPUs (AMD EPYC).", "relaxation with r²SCAN, 9 runs (310 to 311 atoms): 148 to 1,667 s each on 32 vCPUs (AMD EPYC, AMD EPYC 9755, Intel Xeon).", "single point with r²SCAN, 4 runs (310 to 311 atoms): 524 to 4,303 s each on 32 vCPUs (AMD EPYC, AMD EPYC 9755, Intel Xeon).", "relaxations with a learned potential, and not DFT (311 atoms): 16 s on one shared H100.", "single point with HSE06 (310 atoms): 305 s on one H200.", "single point with HSE06 (311 atoms): 360 s on one H100.", "single point with LAK, 2 runs (310 to 311 atoms): 1,358 to 3,134 s each on 32 vCPUs (AMD EPYC, Intel Xeon).", "single point with PBEsol, 2 runs (310 to 311 atoms): 994 to 2,411 s each on 32 vCPUs (AMD EPYC, AMD EPYC 9755)."]}